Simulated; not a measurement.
{"formula": "K6Ti2O7", "space_group": "P2_1/c", "property": "band gap under pressure", "method": {"name": "r²SCAN, from cells of slightly less and more volume with the shape and atoms relaxed, at 0 K", "program": "dft", "known_error": "In our tests of r²SCAN on nine mostly stiff crystals without moments, the gap's dE/d ln V was on average 1.0 eV from the measured one and its dE/dP 7 meV per GPa, though a soft crystal's error per GPa can be many times that."}, "notes": ["The remaining notes are on the crystal's structure and ground state.", "In a wide-gap oxide of Ti, V, Nb, Ta, Mo or W, the gap in r²SCAN is typically 0 to 15% below the measured edge of absorption, by our tests."], "values": {"gap_slope_with_pressure_meV_per_GPa": 128, "gap_slope_with_log_volume_eV": -4.67, "least_direct_gap_slope_with_log_volume_eV": -4.56, "hydrostatic_bulk_modulus_GPa": 36.4}, "structure": {"cell": {"a": 6.552, "b": 9.267, "c": 11.287, "beta": 123.36}, "sites": [["K", "4e", 0.09, 0.2047, 0.2187], ["K", "4e", 0.2948, 0.526, 0.0455], ["K", "4e", 0.4428, 0.1562, 0.067], ["Ti", "4e", 0.1914, 0.6447, 0.6337], ["O", "2a", 0, 0, 0], ["O", "4e", 0.0013, 0.1986, 0.4275], ["O", "4e", 0.2618, 0.5969, 0.8065], ["O", "4e", 0.4655, 0.6745, 0.6356]], "relaxed_in": "r²SCAN", "starting_structure": "a calculated one from the Materials Project"}, "ground_state": {"method": "r²SCAN", "program": "dft", "energy_above_hull_meV_per_atom": 3, "band_gap_eV": 4.12, "magnetic_order": "none"}, "notes_on_the_results": {"notes": ["With 2% less and more volume (steps of 0.02 in ln V), and the shape and atoms relaxed, the pressure changes by +0.76 and −0.70 GPa, which is a bulk modulus of 36.4 GPa. Each 1% of volume changes a by 0.28%, b by 0.26% and c by 0.48%, and the angles too.", "The r²SCAN gap changes by +94 meV when squeezed and by −92 meV when stretched, so dE/d ln V is −4.67 eV and dE/dP is 128.2 meV per GPa.", "The least direct gap changes by +92 meV when squeezed and by −91 meV when stretched, so its dE/d ln V is −4.56 eV and its dE/dP is 125.4 meV per GPa.", "The remaining notes are on the crystal's structure and ground state.", "The crystal's relaxation began in space group Pc with 30 atoms in the primitive cell, and ended within 0.03 Å of the higher symmetry of space group P2_1/c."]}, "run_times": {"this_property": ["r²SCAN relaxation in a fixed cell, 7 runs (30 atoms, 72 k-points): from 27 s (1 step) to 67 s (4 steps) on 16 vCPUs (AMD EPYC), summing to 6.2 min.", "r²SCAN single point with band energies, 3 runs (30 atoms, 16 k-points, bands at 48 k-points): 18 to 28 s each on 16 vCPUs (AMD EPYC), summing to 72 s.", "Together these used 2.0 vCPU-hours."]}}